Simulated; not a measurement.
{"formula": "Na2ThTeO6", "space_group": "R-3", "property": "relaxed structure and formation energy", "method": {"name": "r²SCAN", "program": "our DFT code", "known_error": "On oxides and halides in our tests, it missed measured formation enthalpies by 0.07 eV per atom and volumes by 1% on average. Its competing phases and elements may have used any of our builds. Put on one zero, their energies agreed within 0.13 meV per atom in nine of ten, but about one magnetic run in fifty ended in another state."}, "notes": ["A learned potential took the relaxation's first steps, and DFT finished it. No distortion of lower symmetry was looked for, except any that an order of spins or orbitals brings, so the crystal may be unstable against one.", "The values with spin–orbit coupling rest on a further run, with no atom moved. All the others leave it out. In our tests on ThN and ThTe, the coupling raised the formation energy by 0.01 eV per atom in our DFT code, but by 0.06 and 0.03 in VASP.", "The hull is built from a list of measured and predicted phases of these elements, in the same method. Most of those were relaxed by a learned potential and then loosely by DFT, which in a few left the potential's cell as it was.", "In our tests the cohesive energies of Th to Cm missed by up to 1 eV per atom.", "Through its 9 O, Na shares faces with 1 Th and 1 Te, edges with 6 Na, 3 Th and 3 Te, and corners with 6 Na. Through its 6 O, Th shares faces with 2 Na, edges with 6 Na, and corners with 6 Te. Through its 6 O, Te shares faces with 2 Na, edges with 6 Na, and corners with 6 Th.", "The formation energy is relative to bcc Na, fcc Th, trigonal Te and O₂ molecules.", "Our list of phases has no other structure of this formula, so none was compared.", "Thorium has no stable isotope, so this crystal is radioactive.", "The gap in r²SCAN is typically 20 to 30% too narrow, by our tests."], "structure": {"cell": {"a": 5.78, "c": 14.166}, "sites": [["Na", "6c", 0, 0, 0.2641], ["Th", "3a", 0, 0, 0], ["Te", "3b", 0, 0, 0.5], ["O", "18f", 0.0373, 0.4276, 0.2456]], "relaxed_in": "r²SCAN", "before_relaxation": {"source": "a calculated one from the Alexandria database", "space_group": "R-3", "cell": {"a": 5.824, "c": 14.384}, "sites": [["Na", "6c", 0, 0, 0.2592], ["Th", "3a", 0, 0, 0], ["Te", "3b", 0, 0, 0.5], ["O", "18f", 0.0332, 0.4295, 0.2453]]}}, "values": {"formation_energy_eV_per_atom": -2.309, "energy_above_hull_meV_per_atom": 40, "cohesive_energy_eV_per_atom": 5.05, "band_gap_eV": 4.07, "gap_is_direct": false, "least_direct_gap_eV": 4.35, "density_g_per_cm3": 6.1, "volume_Å3_per_atom": 13.66, "magnetic_order": "none", "formation_energy_with_spin_orbit_eV_per_atom": -2.304, "band_gap_with_spin_orbit_eV": 4.01, "least_direct_gap_with_spin_orbit_eV": 4.36, "dimensions_of_bonding": 3, "is_polar": false, "nearest_neighbours_Å": {"Te–O": 1.93, "Th–O": 2.29, "Na–O": 2.39}, "neighbours": {"Na": "9 O (3 at 2.39, 3 at 2.72 and 3 at 3.16 Å) [3 more O at 3.43 Å]", "Th": "6 O at 2.29 Å [ThO₆ octahedron, angles 87 to 93°]", "Te": "6 O at 1.93 Å [TeO₆ octahedron]", "O": "1 Te at 1.93 Å, 1 Th at 2.29 Å and 3 Na (1 at 2.39, 1 at 2.72 and 1 at 3.16 Å)"}, "shortest_distances_of_other_pairs_Å": {"Na–Te": 3.34, "Na–Th": 3.48, "Na–Na": 3.87}, "lowest_mixture_of_other_formulas": [{"formula": "Na2TeO4", "space_group": "P4_122", "share_of_atoms": 0.7, "formation_energy_eV_per_atom": -1.558, "structure_is_by_analogy": true}, {"formula": "ThO2", "space_group": "Fm-3m", "share_of_atoms": 0.3, "formation_energy_eV_per_atom": -4.194, "structure_is_from": "the Materials Project"}], "energy_above_that_mixture_meV_per_atom": 40}, "notes_on_the_results": {"notes": ["No moments survive from a start with parallel spins.", "The band gap is indirect, from the zone-boundary point k = (0.5, 0, 0.5) to the zone-boundary point k = (0, 0.5, 1). The least direct gap lies at the zone-boundary point k = (0, 0.5, 1). Here k is in the reciprocal axes of the conventional cell."]}, "run_times": {"relaxation_and_ground_state": ["The learned potential PET-MAD, first guess at the structure, which DFT may not use (10 atoms): 11 s on 4 vCPUs (AMD EPYC).", "Our DFT code, r²SCAN single point, 3 runs (10 atoms): from 11 s (50 k-points) to 17 s (7×7×7 k-mesh) on 4 vCPUs (Intel Xeon), summing to 40 s.", "Our DFT code, r²SCAN relaxation (10 atoms, 4×4×4 k-mesh, 5 steps): 17 s on 4 vCPUs (Intel Xeon).", "Our DFT code, r²SCAN single point with band energies, 3 runs (10 atoms, 4×4×4 k-mesh): from 13 s (bands at 59 k-points) to 17 s (bands at 82 k-points) on 4 vCPUs (Intel Xeon), summing to 44 s.", "Our DFT code, r²SCAN+SOC single point with band energies (10 atoms, 50 k-points, bands at 9 k-points): 17 s on 4 vCPUs (Intel Xeon).", "Together these used 8.6 vCPU-minutes."]}}